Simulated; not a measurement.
{"step": "Si–H → bare Si + H in a nearby bond", "site": "a dangling bond on Si, backed by two O and one Si", "place": "1.4 Å into the amorphous SiO₂ from interface 1, Si(110) under SiO₂", "stack": "SiO₂ on Si(110)", "series": ["H that leaves one passivated site, to end in a nearby bond (at H123, a dangling bond on Si, backed by two O and one Si) in a stack of SiO₂ on Si(110), by the charge", "X–H → bare X + H in a nearby bond (X is the site's own atom), at the dangling bond that H123 leaves in a stack of SiO₂ on Si(110), and in stacks of the same bonding, by the channel's share of Ge"], "model": "The clean cell has 231 atoms and is 10.9 × 11.5 Å in the plane. It repeats 19 Å of Si and 12 Å of amorphous SiO₂, with no vacuum. In the plane the Si has r²SCAN's lattice constant (a = 5.444 Å). The film is one small, fully bonded network of about 2.3 g/cm³, which stands in for the glass. The channel's atoms with one, two and three bonds to O number 10, 1 and 0 at interface 1, and 10, 0 and 0 at interface 2. The cell is one of 48 networks that were annealed by switching bonds under a model of springs, with six H atoms on chosen sorts of site. The learned potential PET-MAD relaxed the lowest, and r²SCAN chose among eight for a low energy, a clean gap, a small field in the channel and a usual density. The cell was aged until 47 anneals and pushes with PET-MAD proposed nothing that r²SCAN put 0.01 eV lower. r²SCAN then relaxed its atoms and its period. A real interface has many local structures, and this is only one.", "method": "Plane-wave PAW DFT in our DFT code, with waves that fade out about a cutoff of 510 eV and end at 561, the one k-point (¼, ¼, ¼) and 0.01 eV of Gaussian smearing. A model of springs sketched routes for this step, with its possible partners and the sides from which they meet. PET-MAD and another learned potential followed those, and proposed 3 routes. The meta-GGA r²SCAN took a single point at each one's top, and relaxed the ends of each, with all atoms free in a fixed lattice. It ran a climbing-image nudged elastic band of five inner images on 1 of them. The screened hybrid HSE06 then relaxed that route's ends and band again. The values in the double range-separated hybrid HISS are single points on HSE06's structures. The values in the GGA RPBE are single points on r²SCAN's structures. The periodic images of each stage's fitted dipole are removed by this study's own model of layered dielectrics. Every functional's start, top and end were solved with a search for lower electronic states. This is one step at one site of one model, and another mechanism can be lower. The energies have no vibrations, tunnelling or temperature.", "known_errors": "Against 10 measured activation energies of H₂'s reaction with dangling bonds and of the H's loss, with zero-point terms, HSE06 was 0.35 eV off on average (16% of their size). That missed our marks, but beat predicting no change between like cases. The others' mean misses were: HISS 0.36 eV (17%), r²SCAN 0.39 eV (18%). At the Si and Ge of a channel, its barriers counted from H₂ in the gas were on average 0.33 eV too low (21%), and its energies to free an H atom 0.48 eV too high (18%). Some of the measured barriers count from H₂ dissolved in the oxide, which could move that first error by 0.1 eV (6%) either way. Those are all in Si, SiGe, SiC or SiO₂, and no other material's, passivant's or step's energy was checked. In 162 cases drawn at random, a wider search from another seed found a top over 0.1 eV lower in r²SCAN for 11, by up to 1.05 eV (65% of its barrier). In 124 cases, VASP's r²SCAN barrier on the same structures differed by 0.01 eV on average (0.9%).", "notes": ["In HSE06 and r²SCAN H232 ends on Si113 alone, and not midway in a bond.", "In HSE06, HISS, r²SCAN and RPBE the top is lower with more unpaired spins than the path had, and has that state's energy, without a relaxation of its own."], "conventions": "The reaction energy is the end's less the start's. Each is this route's own local minimum, with the reactants or the products side by side, and their lowest form can lie well under it. Atoms keep their numbers in the clean stack, but for added ones and the site's own H, which follow those, and z runs across the layers. Each near atom is given in one periodic image, so a bond may cross the cell's edge. An IAO charge is an atom's charge in our DFT code's intrinsic atomic orbitals.", "bonds_in_HSE06": {"broken": ["Si113–Si122", "Si122–H232"], "formed": ["Si113–H232"]}, "barrier_eV": {"HSE06": 3.23, "HISS": 3.46, "r²SCAN": 3.09, "RPBE": 2.99}, "reverse_barrier_eV": {"HSE06": 0.81, "HISS": 0.83, "r²SCAN": 0.56, "RPBE": 0.7}, "reaction_energy_eV": {"HSE06": 2.42, "HISS": 2.63, "r²SCAN": 2.53, "RPBE": 2.29}, "agreement_of_the_functionals": {"spread_of_the_barrier": "0.47 eV, or 15% of HSE06's barrier", "all_give_the_reaction_energy_one_sign": true}, "paths": {"HSE06": {"note": "These energies are of the electronic state that the band followed. With the atoms unmoved, the search for lower states lowered the top by 0.16 eV. Only the start, top and end were searched.", "distance_along_it_angstrom": [0.0, 1.39, 2.97, 4.05, 5.26, 6.14, 7.13], "uncorrected_energy_eV": [0.0, 0.99, 3.4, 3.02, 2.67, 2.5, 2.42], "lengths_angstrom": {"Si113–Si122": [2.34, 2.23, 2.35, 2.55, 2.99, 3.76, 4.24], "Si113–H232": [3.05, 2.24, 1.61, 1.6, 1.52, 1.51, 1.52], "Si118–H232": [3.64, 2.81, 2.26, 2.45, 2.57, 2.73, 2.72], "Si122–H232": [1.47, 1.57, 2.84, 3.41, 4.34, 5.19, 5.71]}}, "r²SCAN": {"note": "These energies are of the electronic state that the band followed. With the atoms unmoved, the search for lower states lowered the top by 0.15 eV. Only the start, top and end were searched.", "distance_along_it_angstrom": [0.0, 1.39, 2.86, 3.98, 5.18, 6.1, 7.12], "uncorrected_energy_eV": [0.0, 1.09, 3.24, 2.94, 2.7, 2.6, 2.53], "lengths_angstrom": {"Si113–Si122": [2.34, 2.23, 2.34, 2.53, 2.92, 3.72, 4.2], "Si113–H232": [3.05, 2.21, 1.61, 1.6, 1.52, 1.51, 1.51], "Si118–H232": [3.62, 2.8, 2.27, 2.44, 2.53, 2.71, 2.7], "Si122–H232": [1.48, 1.6, 2.78, 3.4, 4.28, 5.15, 5.67]}}}, "hydrogen's_vibrations_in_r²SCAN": {"moving_atoms_with_all_others_held": ["H232"], "harmonic_modes_per_cm": {"start": [756, 839, 2221], "top": [324, 574, 1577], "end": [757, 803, 1970]}, "note": "The top's unstable mode needs atoms that are held here, so it isn't among these, and the top's zero-point term keeps a mode too many.", "zero_point_energy_to_add_eV": {"barrier": {"H": -0.083, "D": -0.059}, "reverse_barrier": {"H": -0.065, "D": -0.046}, "reaction_energy": {"H": -0.018, "D": -0.013}}}, "rates": {"about": "Estimates as (kT/h) exp(−barrier/kT), with any zero-point term above, and with no entropy or tunnelling. They are for atoms that already lie as at that end, so the supply of a reactant isn't in them. A barrier under 0.15 eV has none, nor has a path with no top between its ends, or an end that is held or that lies over a dip. The isotope ratio is from the harmonic partition functions of the modes above. An error of 0.1 eV is a factor of 18 at 125 °C, and of 6 at 400 °C.", "forward at 125 °C": {"log10_per_second": {"HSE06": -26.9, "HISS": -29.8, "r²SCAN": -25.1, "RPBE": -23.9}, "spread_in_decades": 5.9, "rate_over_that_with_D_for_every_moving_H": 1.7}, "forward at 400 °C": {"log10_per_second": {"HSE06": -10.4, "HISS": -12.1, "r²SCAN": -9.4, "RPBE": -8.6}, "spread_in_decades": 3.5, "rate_over_that_with_D_for_every_moving_H": 1.3}, "reverse at 125 °C": {"log10_per_second": {"HSE06": 3.5, "HISS": 3.2, "r²SCAN": 6.7, "RPBE": 4.9}, "spread_in_decades": 3.5, "rate_over_that_with_D_for_every_moving_H": 1.5}, "reverse at 400 °C": {"log10_per_second": {"HSE06": 7.6, "HISS": 7.4, "r²SCAN": 9.4, "RPBE": 8.4}, "spread_in_decades": 2.0, "rate_over_that_with_D_for_every_moving_H": 1.2}}, "electrons_in_HSE06": {"gap of Si, eV": 1.13, "start": {"iao_charges": {"H232": -0.16, "Si122": 1.2, "Si113": -0.22, "Si118": 0.54}}, "top": {"iao_charges": {"H232": -0.06, "Si122": 1.03, "Si113": -0.1, "Si118": 0.56}, "hirshfeld_spins": {"Si122": -0.48, "H232": 0.12, "Si117": 0.09, "Si105": 0.09}, "localised orbitals over the valence edge of Si": [{"eV": -0.06, "spin": "down", "filling": 1.0, "largest_shares": {"Si122": 0.34, "Si113": 0.13, "Si105": 0.08}}, {"eV": 0.31, "spin": "up", "filling": 1.0, "largest_shares": {"Si105": 0.15, "H232": 0.13, "Si113": 0.09, "Si117": 0.09}}, {"eV": 1.28, "spin": "down", "filling": 0.0, "largest_shares": {"H232": 0.12, "Si113": 0.09, "Si105": 0.08, "Si117": 0.08}}]}, "end": {"iao_charges": {"H232": -0.12, "Si122": 0.95, "Si113": 0.0, "Si118": 0.55}, "localised orbitals over the valence edge of Si": [{"eV": -1.79, "spin": "both", "filling": 1.0, "largest_shares": {"Si122": 0.2, "O228": 0.04, "O189": 0.03}}]}}, "ends_in_HSE06": {"start": [{"atom": "H232", "bonds_angstrom": {"Si122": 1.473}}, {"atom": "Si122", "bonds_angstrom": {"H232": 1.473, "O228": 1.619, "O189": 1.627, "Si113": 2.337}, "bond_angles_degrees": [104.1, 107.1, 107.2, 111.0, 112.6, 114.0]}, {"atom": "Si113", "bonds_angstrom": {"Si122": 2.337, "Si117": 2.349, "Si118": 2.366, "Si105": 2.386}, "bond_angles_degrees": [98.5, 100.1, 104.6, 108.7, 117.6, 128.3]}, {"atom": "Si118", "bonds_angstrom": {"O193": 1.652, "Si107": 2.327, "Si109": 2.343, "Si113": 2.366}, "bond_angles_degrees": [103.2, 107.4, 109.6, 110.3, 112.7, 113.5]}], "end": [{"atom": "H232", "bonds_angstrom": {"Si113": 1.516}}, {"atom": "Si122", "bonds_angstrom": {"O189": 1.641, "O228": 1.651}, "bond_angles_degrees": [103.5]}, {"atom": "Si113", "bonds_angstrom": {"H232": 1.516, "Si117": 2.337, "Si118": 2.342, "Si105": 2.361}, "bond_angles_degrees": [85.1, 85.6, 86.7, 113.4, 118.6, 126.5]}, {"atom": "Si118", "bonds_angstrom": {"O193": 1.644, "Si109": 2.322, "Si113": 2.342, "Si107": 2.345}, "bond_angles_degrees": [91.5, 106.2, 113.2, 114.7, 115.4, 115.8]}]}, "near_atoms_in_HSE06_angstrom": {"start": {"H232": [0.92, 0.02, 2.52], "Si113": [1.74, 0.05, -0.42], "Si117": [0.57, -1.97, -0.62], "Si118": [0.48, 2.06, -0.46], "O193": [-0.39, 2.2, 0.93], "O205": [-0.34, -2.4, 0.69], "Si122": [2.24, 0.01, 1.87], "Si108": [-2.23, 0.08, -2.22], "Si106": [-0.86, -1.86, -2.44], "Si107": [-0.86, 1.99, -2.36], "Si155": [-1.5, 2.94, 1.84], "O207": [-2.26, 1.79, 2.68], "Si105": [3.25, 0.06, -2.26], "O228": [3.01, 1.36, 2.32], "O189": [3.0, -1.34, 2.35], "O175": [-1.95, -0.71, 3.68], "Si109": [1.91, 3.91, -0.39], "O170": [-2.51, 3.79, 0.91], "O202": [0.24, -1.76, 4.39], "Si95": [1.94, 0.07, -4.22], "Si94": [0.57, 1.98, -4.24], "Si90": [0.57, -1.85, -4.3], "O197": [2.81, 3.71, 0.97], "Si157": [3.86, -2.59, 1.79], "Si130": [-0.84, -0.65, 4.87], "Si154": [3.71, 2.76, 1.93], "O163": [-0.52, 0.94, 5.04], "O226": [5.06, -2.0, 0.9], "H129": [2.35, 1.27, 6.22]}, "top, those over 0.1 Å from the start": {"H232": [0.0, 0.0, 0.0], "Si113": [1.56, 0.05, -0.37], "Si117": [0.6, -2.08, -0.59], "Si118": [0.51, 2.16, -0.43], "O193": [-0.36, 2.35, 0.94], "Si122": [2.09, 0.01, 1.92]}, "end, those over 0.1 Å from the start": {"H232": [0.66, 0.1, -2.18], "Si113": [1.49, 0.09, -0.91], "Si118": [0.48, 2.15, -0.4], "O193": [-0.34, 2.21, 1.02], "O205": [-0.3, -2.42, 0.79], "Si122": [2.72, 0.09, 3.15], "Si105": [3.36, 0.07, -2.35], "O228": [2.96, 1.31, 2.06], "O189": [2.98, -1.27, 2.27], "H129": [2.49, 1.31, 5.65]}}, "run_times": ["r²SCAN relaxation in our DFT code (231 atoms): 48 s on 16 vCPUs (AMD EPYC).", "r²SCAN single point with a search for lower states in our DFT code, 5 runs (231 atoms): 91 to 1,093 s each on 16 vCPUs (AMD EPYC, Intel Xeon).", "sketches of the reaction's routes from a model of springs: 3 s on 2 vCPUs (AMD EPYC).", "searches for saddles and their ends with a learned potential, and not DFT (231 atoms): 30 s on one shared H100.", "r²SCAN single point in our DFT code, 3 runs (231 atoms): 29 to 235 s each on 16 vCPUs (AMD EPYC, Intel Xeon).", "r²SCAN relaxation of a reaction's end in our DFT code, 6 runs (231 atoms): 53 to 248 s each on 16 vCPUs (AMD EPYC, Intel Xeon 6975P-C).", "search of the reaction's routes with the learned potential PET-MAD (231 atoms): 702 s on 16 vCPUs (Intel Xeon).", "r²SCAN elastic band in our DFT code (231 atoms): 846 s on 16 vCPUs (AMD EPYC).", "HSE06 relaxation in our DFT code (231 atoms): 241 s on 16 vCPUs (AMD EPYC).", "HSE06 single point with a search for lower states in our DFT code, 5 runs (231 atoms): 29 to 60 s each on one H100.", "HSE06 relaxation of a reaction's end in our DFT code, 2 runs (231 atoms): 216 to 263 s each on 16 vCPUs (Intel Xeon).", "HSE06 elastic band in our DFT code (231 atoms): 2,869 s on 32 vCPUs (Intel Xeon).", "HISS single point with a search for lower states in our DFT code, 5 runs (231 atoms): 44 to 75 s each on one H100.", "RPBE single point with a search for lower states in our DFT code, 5 runs (231 atoms): 56 to 409 s each on 16 vCPUs (AMD EPYC, Intel Xeon).", "r²SCAN displacements of hydrogen in our DFT code, 3 runs (231 atoms): 143 to 298 s each on 16 vCPUs (AMD EPYC, AMD EPYC 9755, Intel Xeon)."]}